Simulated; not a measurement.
{"formula": "SrCu4Sn", "space_group": "F-43m", "property": "effective masses", "method": {"name": "r²SCAN without spin–orbit coupling or phonons, as the bare bands' conductivity masses, averaged over each edge's carriers at 300 K", "program": "The DFT code and BoltzTraP2 26.3.1"}, "notes": ["The distance to the next band is the least at one k-point, among the states within 0.1 eV of the edge.", "The remaining notes are on the crystal's structure and ground state.", "In an intermetallic compound, boride, carbide or silicide of a transition metal, the gap in r²SCAN can be too wide as well as too narrow."], "caution": "Some of these results are doubtful; see the notes after them.", "structure": {"cell": {"a": 7.355}, "sites": [["Sr", "4a", 0, 0, 0], ["Cu", "16e", 0.6244, 0.6244, 0.6244], ["Sn", "4c", 0.25, 0.25, 0.25]], "relaxed_in": "r²SCAN", "starting_structure": "a calculated one from the Alexandria database"}, "values": {"electron_mass_mₑ": 0.16, "electron_density_of_states_mass_mₑ": 0.38, "effective_density_of_conduction_states_at_300_K_per_cm3": 6e+18, "conduction_bottom_at": "X", "distance_to_the_next_conduction_band_eV": 3.11, "hole_mass_mₑ": 0.42, "hole_density_of_states_mass_mₑ": 2.0, "effective_density_of_valence_states_at_300_K_per_cm3": 6.9e+19, "valence_top_at": "W", "distance_to_the_next_valence_band_eV": 1.4}, "ground_state": {"method": "r²SCAN", "program": "dft", "energy_above_hull_meV_per_atom": 172, "magnetic_order": "none"}, "notes_on_the_results": {"notes": ["The gap of these bands, 0.17 eV, is well under HSE06's with spin–orbit coupling, 0.38, so a light band's mass is probably too light."], "on_the_method": {"known_error": "These bands' gap is far from HSE06's, which our tests don't cover, and a light band's mass can then be off by a factor of two or more."}}, "run_times": {"this_property": ["r²SCAN single point with band energies, 6 runs (6 atoms, 6×6×6 k-mesh): from 8 s (bands at 29 k-points) to 58 s (bands at 320 k-points) on 4 vCPUs, summing to 3.0 min.", "BoltzTraP2, band interpolation and Boltzmann transport (6 atoms, 2 bands, 656 irreducible k-points): 25 s on 4 vCPUs (Intel Xeon).", "Together these used 13 vCPU-minutes."]}}